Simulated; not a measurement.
{"formula": "BiCdO2Cl", "space_group": "P2_1/m", "property": "the gap in a hybrid made for molecules, with unscreened exchange at long range", "method": {"name": "a long-range corrected hybrid, starting from the crystal as relaxed in r²SCAN+rVV10", "program": "dft", "settings": {"hybrid": "LC-wPBE"}, "run_in": "LC-ωPBE", "as_run": ["The DFT code calculated the crystal as relaxed in r²SCAN+rVV10, with no atom moved, in LC-ωPBE, which has no exact exchange at short range and 100% at long range, on PBE."], "in_general": "CAM-B3LYP (Yanai et al., 2004) and LC-ωPBE (Vydrov and Scuseria, 2006) lack a crystal's screening. Spin–orbit coupling and zero-point motion are left out. Allowing for those, in our tests CAM-B3LYP's gaps were 1 to 3 eV too wide in semiconductors and main-group oxides, and LC-ωPBE's 4 to 5, reaching 5 and 7 with partly filled d shells. CAM-B3LYP was within about 1 eV in alkali halides and alkaline-earth fluorides. The DFT code gives the levels and the moments. Our own scripts find the band edges, taking levels between the k-mesh's points from a like hybrid of shorter range.", "caveats": ["Spin–orbit coupling, which is left out, may narrow this gap. In our tests on 266 insulators with bismuth, pooled over methods from PBE and r²SCAN to hybrids and G₀W₀, it took 0.45 eV off the gap in the median, and up to 1.7."]}, "notes": ["The DFT code calculated the crystal as relaxed in r²SCAN+rVV10, with no atom moved, in LC-ωPBE, which has no exact exchange at short range and 100% at long range, on PBE."], "values": {"band_gap_by_LC-ωPBE_in_eV": 9.23}, "structure": {"cell": {"a": 6.035, "b": 4.132, "c": 7.586, "beta": 101.66}, "sites": [["Bi", "2e", 0.193, 0.25, 0.406], ["Cd", "2e", 0.1616, 0.25, 0.9083], ["O", "2e", 0.956, 0.25, 0.5921], ["O", "2e", 0.9876, 0.25, 0.1467], ["Cl", "2e", 0.5448, 0.25, 0.8171]], "relaxed_in": "r²SCAN+rVV10", "starting_structure": "a measured one from the Crystallography Open Database"}, "notes_on_the_results": {"notes": ["Band gap (LC-ωPBE): 9.23 eV, indirect, from a point near k = (0.19, 0, 0.23) to the zone-boundary point k = (0, 0, 0.5). At their nearest, the two edges' k-points lie 0.28 Å⁻¹ apart. The least direct gap is 9.32 eV, at the zone-boundary point k = (0, 0, 0.5). Spin–orbit coupling, which is left out, may narrow this gap. In our tests on 266 insulators with bismuth, pooled over methods from PBE and r²SCAN to hybrids and G₀W₀, it took 0.45 eV off the gap in the median, and up to 1.7. r²SCAN+rVV10's own gap is 3.47 eV, and its least direct gap is 3.57 eV. Here k is in the reciprocal axes of the conventional cell."]}, "run_times": {"this_calculation": ["LC-ωPBE single point (10 atoms, 45 k-points): 42 s on 16 vCPUs (Intel Xeon).", "The DFT code, double-range-separated hybrid single point with band energies (10 atoms, 45 k-points, bands at 11 k-points): 72 s on 16 vCPUs (AMD EPYC).", "Together these used 30 vCPU-minutes."]}}